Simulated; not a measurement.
{"what": "The passage of one K atom through graphene with a six-atom hole (one ring) whose 6 rim atoms are replaced by O.", "series": ["Metals through graphene with a six-atom hole (one ring) whose 6 rim atoms are replaced by O (the metal changes)", "K through openings in graphene (the opening changes)"], "method": "Plane-wave PAW DFT in our DFT code, with a smooth cutoff about 540 eV, Gaussian smearing of 0.05 eV, a dipole correction and a search for lower electronic states at each minimum and top. Structures, and every value that names no other method, are from r²SCAN+rVV10 on a shifted 2×2 k-mesh, at its own lattice constant. The values of HSE06+rVV10, rev-vdW-DF2, RPBE are single points at those structures, and not their own minima or saddles. HSE06's rVV10 has our DFT code's own fitted damping. RPBE has no dispersion. Each value under energies includes the change that r²SCAN+rVV10 gave on a shifted 4×4 k-mesh. The periodic cell is neutral, with one guest, and the sheet free-standing, with no substrate, metal film or field. Energies are static, with no zero-point or thermal terms, and with collinear spin and no spin–orbit coupling.", "search": "The learned potential PET-MAD-S 1.6 proposed the structures: it dropped the atom on up to ten spots of each face (or of one, where they're alike) and put it at 16 random places in the sheet, all within 3.4 Å of the defect's middle. The minima and tops given here were then relaxed in r²SCAN+rVV10, with every atom free and the cell fixed, the tops by a climbing elastic band. The atom was also dropped into the widest channel in r²SCAN+rVV10 itself. The path is the lowest over all those hops, which may be joined through copies by symmetry. Hops that looked far lower than the highest weren't climbed. No path was tried on which the atom stays behind in place of one of the sheet's, so a lower route may exist.", "lab_check": "The barriers are unchecked, as we found no measured one for a metal's passage through a known opening. Against related measurements, mostly on supported sheets or bulk crystals, r²SCAN+rVV10 missed two of our marks. Taking a top under the free atom's energy plus 0.3 eV as passable, it gave 4 of 5 reported outcomes (3 of them inferred with DFT's help), but not the only one that was blocked, Au at bilayer silica. For K on graphene it gave a binding 46% (0.46 eV) stronger, and a height just over 7% lower, than those on graphite, against marks of 25% and 7%. It met our marks on 6 bond lengths in graphene's holes (1.2% off on average; 4 are EXAFS fits of N-doped carbon powders) and on adatoms' sites and magnetism (5 of 6 right, but not Co's site).", "known_errors": "The search can miss a lower path or minimum. A second one, with other random starts and twice the effort, moved 5 of 58 random cases' barriers by over 0.1 eV: one down by 0.4 eV (53%), and four up by 8 to 14%. Another learned potential led DFT to a barrier over 0.1 eV lower in 2 of 27 (by 4 to 5%), and to such a deeper minimum in 1 of 28 (by 7% of its binding). Cells about twice as large moved 10 barriers by 0.05 eV on average (1.5% of their mean, but 45% of the smallest), and their binding energies by up to 7%, though the cases that depend most on the k-mesh weren't among them. In 4 cases VASP, on the same structures, differed by up to 0.02 eV in the barrier (at most 8%) and up to 0.13 eV in the binding energy (29% of that one).", "definitions": "A minimum counts if the guest has pulled none of the sheet's atoms from its place and lies within 4.2 Å of the defect's axis, or else only where no other was found. A landing is the lowest such one that an atom dropped from that side relaxed into, which can lie within the sheet, or at which the proposed paths stopped at over 0.5 Å from the middle on that side, if the way from there has the same top. A barrier is the path's top over that landing, so it leaves out the energy to get away again afterwards. The binding energy is the free atom's and the empty sheet's, less that of the deepest minimum that counts, which needn't lie on the path. A height is over the sheet's middle plane, as that lies about the atom. The solid metal is bcc K.", "empty_sheet": {"cell": "C60O6", "unstrained_lattice_constant_A": 2.455, "faces_are_alike": true, "widest_straight_channel_radius_to_the_nuclei_A": 2.83, "buckling_A": 0.0, "cell_moment_muB": {"r²SCAN+rVV10": 0.0, "HSE06+rVV10": 0.0, "rev-vdW-DF2": 0.0, "RPBE": 0.0}, "work_function_of_the_upper_face_eV": 4.06, "about": "This is the lowest form that was found from starts near the plain cut. One whose atoms have hopped to other sites could be lower.", "largest_move_as_the_opening_relaxed_A": 0.04}, "free_atom_moment_muB": {"r²SCAN+rVV10": 1.0, "HSE06+rVV10": 1.0, "rev-vdW-DF2": 1.0, "RPBE": 1.0}, "outcome": "From above the atom relaxes as far as it does from below, so no barrier was found on the way in. What holds it back is the depth of its minimum. In r²SCAN+rVV10 the opening holds the atom 1.0 eV more tightly than the perfect sheet does, so getting away costs more than passing.", "energies": {"barrier_from_above_eV": {"r²SCAN+rVV10": 0.0}, "binding_energy_eV": {"r²SCAN+rVV10": 2.48, "HSE06+rVV10": 2.31, "rev-vdW-DF2": 2.26, "RPBE": 1.76}, "deepest_minimum_over_the_solid_metal_eV": {"r²SCAN+rVV10": -1.56}, "deepest_minimum_over_an_adatom_on_the_perfect_sheet_eV": {"r²SCAN+rVV10": -1.03, "HSE06+rVV10": -0.97, "rev-vdW-DF2": -1.01, "RPBE": -0.88}}, "agreement": {"binding_energy": "The 4 functionals span 0.72 eV (29% of r²SCAN+rVV10's value), and agree on the sign."}, "landing_from_above": {"height_A": -0.01, "nearest_neighbours_A": {"O": [2.81, 2.81, 2.81, 2.81, 2.81, 2.81]}, "guest_hirshfeld_moment_muB": 0.0, "guest_bader_charge_e": 0.92, "largest_move_of_a_sheet_atom_A": 0.03, "cell_moment_muB": {"r²SCAN+rVV10": 0.67, "HSE06+rVV10": 0.99, "rev-vdW-DF2": 0.0, "RPBE": 0.0}, "about_the_moments": "On the finer k-mesh r²SCAN+rVV10 gives the cell 0.0 μB, so these moments, and the splitting of any levels, come partly from the coarser one.", "work_function_of_the_upper_face_eV": 3.05}, "structures": {"about": "Cartesian positions in Å, from r²SCAN+rVV10, of the guest and of 24 of the sheet's atoms about its way.", "cell": [[14.728, 0.0, 0.0], [-7.364, 12.755, 0.0], [0.0, 0.0, 14.0]], "empty": ["C -1.21 3.51 0.00", "O 0.00 2.83 0.00", "C 2.43 -2.80 0.00", "C 3.66 -3.53 0.00", "O 2.45 -1.41 0.00", "O 2.45 1.41 0.00", "C 3.64 0.70 0.00", "C 1.21 3.51 0.00", "C 2.43 2.80 0.00", "C 3.64 -0.70 0.00", "C -3.66 -3.53 0.00", "C -4.89 -1.40 0.00", "C -4.89 1.40 0.00", "C -3.64 0.70 0.00", "C -1.23 -4.93 0.00", "C -2.43 -2.80 0.00", "C -1.21 -3.51 0.00", "C -3.64 -0.70 0.00", "O -2.45 -1.41 0.00", "O -2.45 1.41 0.00", "C -2.43 2.80 0.00", "C 1.23 -4.93 0.00", "O 0.00 -2.83 0.00", "C 1.21 -3.51 0.00"], "landing_from_above": ["K 0.00 0.00 -0.02", "C -1.22 3.51 0.00", "O 0.00 2.81 0.00", "C 2.43 -2.82 -0.01", "C 3.66 -3.53 -0.01", "O 2.44 -1.41 -0.01", "O 2.44 1.41 0.00", "C 3.65 0.70 -0.01", "C 1.22 3.51 0.01", "C 2.43 2.81 0.01", "C 3.65 -0.70 -0.01", "C -3.66 -3.53 0.02", "C -4.89 -1.41 0.01", "C -4.89 1.41 -0.01", "C -3.65 0.70 -0.01", "C -1.23 -4.94 0.01", "C -2.43 -2.81 0.01", "C -1.22 -3.51 0.01", "C -3.65 -0.70 0.00", "O -2.44 -1.41 0.00", "O -2.44 1.41 -0.01", "C -2.43 2.82 -0.01", "C 1.23 -4.94 -0.01", "O 0.00 -2.81 0.00", "C 1.22 -3.51 -0.01"]}, "run_times": ["relaxation with r²SCAN+rVV10 in our DFT code (2 atoms): 4 s on 8 vCPUs (AMD EPYC).", "starting structures, relaxed by the learned potential PET-MAD-S 1.6 (66 atoms): 47 s on 4 vCPUs (AMD EPYC).", "r²SCAN+rVV10 relaxations in our DFT code, with searches for lower electronic states, 8 runs (66 to 67 atoms): 65 to 293 s each on 16 vCPUs (AMD EPYC).", "a search for resting places and paths, by the learned potential PET-MAD-S 1.6 (67 atoms): 113 s on 8 vCPUs (AMD EPYC).", "single points in our DFT code, with searches for lower electronic states, by r²SCAN+rVV10, rev-vdW-DF2, RPBE, 3 runs (1 to 67 atoms): 37 to 235 s each on 16 vCPUs (AMD EPYC).", "HSE06+rVV10 single point in our DFT code, started from r²SCAN+rVV10's, with searches for lower electronic states, 3 runs (1 to 67 atoms): 16 to 29 s each on one H200.", "r²SCAN+rVV10 relaxation of the solid metal in our DFT code (1 atoms): 11 s on 8 vCPUs (AMD EPYC)."]}